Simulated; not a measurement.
{"formula": "NaCr(SeO4)2", "space_group": "C2/m", "property": "effective masses", "method": {"name": "r²SCAN without spin–orbit coupling or phonons, as the bare bands' conductivity masses, averaged over each edge's carriers at 300 K", "program": "The DFT code and BoltzTraP2 26.3.1", "known_error": "We have no test on magnets or on bands as narrow as its holes', whose masses depend strongly on the functional, and whose real carriers often hop as small polarons."}, "notes": ["A carrier's mass is the harmonic mean over directions.", "The distance to the next band is the least at one k-point, among the states within 0.1 eV of the edge.", "The masses are averaged over magnetic domains.", "The moments are held in their order, which a real crystal may have lost at 300 K. Another order, even of nearly the same energy, can halve or double a heavy mass.", "Values are capped at 50 mₑ. A heavier mass is only rough, and the interpolation's noise can make it far too light.", "The remaining notes are on the crystal's structure and ground state.", "r²SCAN can choose the wrong magnetic order, or give one to a crystal that really has none."], "caution": "Some of these results are doubtful; see the notes after them.", "values": {"electron_mass_mₑ": 2.3, "electron_masses_by_direction_mₑ": {"along b": 1.1, "along a": 2.8, "normal to the ab plane": "over 50"}, "electron_density_of_states_mass_mₑ": 4.6, "effective_density_of_conduction_states_at_300_K_per_cm3": 2.5e+20, "distance_to_the_next_conduction_band_of_its_spin_eV": 0.05, "hole_mass_mₑ": 8.4, "hole_masses_by_direction_mₑ": {"along a": 4.1, "along b": 9.2, "normal to the ab plane": "over 50"}, "hole_density_of_states_mass_mₑ": 10, "effective_density_of_valence_states_at_300_K_per_cm3": 7.9e+20, "distance_to_the_next_valence_band_of_its_spin_eV": 0.12}, "structure": {"cell": {"a": 8.169, "b": 5.408, "c": 7.089, "beta": 91.93}, "sites": [["Na", "2a", 0, 0, 0], ["Cr", "2c", 0, 0, 0.5], ["Se", "4i", 0.3637, 0, 0.7198], ["O", "4i", 0.2382, 0, 0.5324], ["O", "4i", 0.2841, 0, 0.9237], ["O", "8j", 0.0159, 0.2515, 0.296]], "relaxed_in": "r²SCAN", "starting_structure": "a calculated one from the Open Quantum Materials Database"}, "ground_state": {"method": "r²SCAN", "program": "dft", "energy_above_hull_meV_per_atom": 0, "magnetic_order": "antiferromagnetic"}, "notes_on_the_results": {"notes": ["Electrons: 1.05 mₑ along b, 2.80 along a and 150 normal to the ab plane, with a harmonic mean of 2.28. Their density-of-states mass, with all bands and valleys, is 4.61 mₑ. At the edge's own wavevector, the next band of its spin lies 0.18 eV higher. Among the states within 0.1 eV of the edge, that vertical distance falls to about 0.05 eV.", "Holes: 4.06 mₑ along a, 9.16 along b and 910 normal to the ab plane, with a harmonic mean of 8.41. Their density-of-states mass, with all bands and valleys, is 10.0 mₑ. At the edge's own wavevector, the next band of its spin lies 0.24 eV lower. Among the states within 0.1 eV of the edge, that vertical distance falls to about 0.12 eV.", "The gap of these bands, 2.69 eV, is well under HSE06's, 4.59, but HSE06 can overstate the gaps of such compounds, so either may be the nearer.", "The magnetic cell is twice as large as the crystal's primitive cell. That folds the bands, so the next band can be the same one, brought from another wavevector.", "The remaining notes are on the crystal's structure and ground state.", "Without a U, the gap in r²SCAN of a compound with moments on an open d shell can be several times too narrow."]}, "run_times": {"this_property": ["r²SCAN single point with band energies, 5 runs (24 atoms, 144 k-points, spin-polarised): from 49 s (bands at 91 k-points) to 2.3 min (bands at 297 k-points) on 16 vCPUs (Intel Xeon), summing to 8.1 min.", "BoltzTraP2, band interpolation and Boltzmann transport (24 atoms, 12 bands, 611 irreducible k-points): 8 s on 4 vCPUs (AMD EPYC).", "Together these used 2.2 vCPU-hours."]}}